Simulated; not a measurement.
{"material": "Hf₂Pd on 3C-SiC(001)", "family": "contacts to silicon carbide", "design": {"semiconductor": "3C-SiC", "face": "(001)", "contact": "Hf2Pd"}, "name": "Hf₂Pd on 3C-SiC(001)", "semiconductor": "3C-SiC", "semiconductor_face": "(001)", "contact": "Hf2Pd", "contact_structure": "relaxed from COD 1522586", "contact_space_group": "I4/mmm", "spin": "none, so any magnetic order is left out", "terminating_element": null, "segregated_element": null, "method": "Periodic cells of alternating semiconductor and contact, each with two interfaces and its own orientation of the contact, which takes the strain. The learned potential PET-MAD chose each cell's endings and arrangement. Our DFT code then relaxed all but the semiconductor's middle in r²SCAN (PAW, 480 eV). A barrier joins r²SCAN's Fermi level to the bulk's HSE06 band edges through the electrostatic potential in that middle, with spin–orbit coupling in the valence edge. It and the interface energy are means of the cell's two interfaces. The interface energy is against the bulk semiconductor and the strained contact, whose strain energy is the learned potential's, at the chemical potentials given, which are in the middle of any range that is left free, and against the pure element for any added atoms. That with no reservoir has each cell at the potentials that favour it least, of those that the two crystals allow. A relaxation has settled once its forces are under 0.12 eV/Å and the next step promises under 0.03 eV, or once they are under 0.35 eV/Å and two steps have gained under 0.03 eV.", "check_against_measurements": {"summary": "This method failed its comparison with measurements on such contacts. Against 8 published barriers of cleanly laid or reacted contacts on bare 6H-SiC, it was 0.39 eV off (root mean square), and 0.18 eV too high on average. Seven more, on oxygen-covered 3C-SiC, were 0.71 eV too low. Over all 15, the difference between two contacts was 0.51 eV off, which is worse than the 0.41 eV of predicting none, and had the right sign in only 12 of 23 pairs that differ by 0.2 eV or more. Most compounds, and interface energies, are unchecked. The calculated gaps are 0.11 to 0.14 eV under the measured ones in Hara's thesis (Kyoto University). So these values are this method's, and aren't known to be a real contact's.", "properties": {}}, "notes": ["with one cell, the barrier is that of the arrangement found, and another search could give a different one", "every interface is clean and at 0 K; the search lets the outer 3 to 4 Å of each crystal mix, which for a reactive metal can take up most or all of the contact, as that may be only 11 Å thick", "the search is short and can miss the lowest arrangement, and the barriers have no image lowering or band bending", "the k-mesh is shifted to leave out the zone's centre, so states at a band's very edge aren't sampled; a negative barrier means that the Fermi level lies in the band, and its size is rough", "VASP supplied the band edges' small steps from the k-mesh to the true extrema, and the spin–orbit shift"], "electron_barrier_eV": 0.22, "hole_barrier_eV": 2.01, "hse06_band_gap_eV": 2.22, "interface_energy_J_per_m2": 0.96, "interface_energy_with_no_reservoir_J_per_m2": 1.26, "values_are": "means over the cells", "cells_without_a_result": 0, "barrier_standard_error_eV": 0.27, "barrier_standard_error_is": "from the 0.27 eV by which such a contact's cells usually scatter", "chemical_potentials_against_the_elements_eV": {"Si": -0.36, "C": -0.36, "Hf": -0.39, "Pd": -0.78}, "cells": [{"contact_face": "(001)", "contact_strains_percent": [-5.8, -5.8], "area_angstrom2": 37.9, "formula": "C44Hf24Pd12Si40", "electron_barrier_eV": 0.22, "hole_barrier_eV": 2.01, "interface_energy_J_per_m2": 0.96, "k_mesh": [4, 4, 1], "largest_force_eV_per_angstrom": 0.072, "relaxation_settled": true, "thickest_mixed_layer_angstrom": 0.0, "contact_atoms": 36, "contact_atoms_over_3.6_angstrom_from_the_semiconductors": 28, "structure_from_the_learned_potential": {"lattice_angstrom": [[6.157, 0.0, 0.0], [0.0, 6.157, 0.0], [-1.533, -1.539, 40.42]], "species": ["Pd", "Pd", "Pd", "Pd", "Hf", "Hf", "Hf", "Hf", "C", "C", "C", "C", "Si", "Si", "Si", "Si", "C", "C", "C", "C", "Si", "Si", "Si", "Si", "C", "C", "C", "C", "Si", "Si", "Si", "Si", "C", "C", "C", "C", "Si", "Si", "Si", "Si", "C", "C", "C", "C", "Si", "Si", "Si", "Si", "C", "C", "C", "C", "Si", "Si", "Si", "Si", "C", "C", "C", "C", "Si", "Si", "Si", "Si", "C", "C", "C", "C", "Si", "Si", "Si", "Si", "C", "C", "C", "C", "Si", "Si", "Si", "Si", "C", "C", "C", "C", "Si", "Si", "Si", "Si", "C", "C", "C", "C", "Hf", "Hf", "Hf", "Hf", "Pd", "Pd", "Pd", "Pd", "Hf", "Hf", "Hf", "Hf", "Hf", "Hf", "Hf", "Hf", "Pd", "Pd", "Pd", "Pd", "Hf", "Hf", "Hf", "Hf", "Hf", "Hf", "Hf", "Hf"], "cartesian_positions_angstrom": [[3.074, 3.036, -12.716], [6.154, 3.036, -12.716], [6.154, 0.014, -12.716], [3.074, 0.014, -12.716], [1.537, 4.617, -10.799], [4.615, 4.617, -10.799], [0.003, 1.538, -10.383], [3.081, 1.537, -10.383], [4.618, 0.081, -9.319], [1.541, 2.994, -9.318], [1.54, 0.081, -9.318], [4.618, 2.994, -9.318], [6.156, 6.155, -8.176], [0.001, 3.08, -8.174], [3.078, 6.153, -8.174], [3.078, 3.082, -8.173], [6.157, 4.618, -7.09], [3.077, 4.619, -7.088], [3.076, 1.539, -7.049], [6.155, 1.537, -7.048], [4.617, 4.619, -5.984], [1.537, 4.618, -5.983], [4.614, 1.539, -5.979], [1.537, 1.541, -5.978], [1.539, 0.0, -4.898], [1.539, 3.079, -4.898], [4.618, 0.0, -4.898], [4.618, 3.079, -4.898], [3.079, 3.079, -3.81], [3.079, 0.0, -3.81], [6.157, 3.079, -3.81], [6.157, 0.0, -3.81], [3.079, 4.618, -2.721], [3.079, 1.539, -2.721], [6.157, 4.618, -2.721], [6.157, 1.539, -2.721], [4.618, 1.539, -1.633], [4.618, 4.618, -1.633], [1.539, 1.539, -1.633], [1.539, 4.618, -1.633], [4.618, 3.079, -0.544], [4.618, 0.0, -0.544], [1.539, 3.079, -0.544], [1.539, 0.0, -0.544], [0.0, 0.0, 0.544], [0.0, 3.079, 0.544], [3.079, 0.0, 0.544], [3.079, 3.079, 0.544], [0.0, 1.539, 1.633], [0.0, 4.618, 1.633], [3.079, 1.539, 1.633], [3.079, 4.618, 1.633], [1.539, 4.618, 2.721], [1.539, 1.539, 2.721], [4.618, 4.618, 2.721], [4.618, 1.539, 2.721], [1.539, 0.0, 3.81], [1.539, 3.079, 3.81], [4.618, 0.0, 3.81], [4.618, 3.079, 3.81], [3.079, 3.079, 4.898], [3.079, 0.0, 4.898], [6.157, 3.079, 4.898], [6.157, 0.0, 4.898], [0.0, 4.618, 6.018], [0.001, 1.539, 6.018], [3.079, 1.54, 6.021], [3.078, 4.618, 6.022], [4.62, 4.616, 7.085], [4.621, 1.538, 7.086], [1.537, 4.618, 7.088], [1.539, 1.54, 7.088], [4.624, 6.155, 8.187], [4.624, 3.077, 8.188], [1.533, 0.0, 8.19], [1.534, 3.08, 8.19], [3.08, 6.154, 9.258], [3.079, 3.076, 9.26], [0.0, 6.153, 9.271], [0.002, 3.075, 9.272], [3.08, 1.535, 10.342], [3.079, 4.616, 10.343], [0.001, 4.614, 10.385], [0.002, 1.536, 10.387], [4.621, 1.535, 11.46], [1.541, 1.535, 11.46], [1.539, 4.613, 11.46], [4.621, 4.614, 11.46], [1.622, 6.153, 12.608], [1.622, 3.075, 12.608], [4.535, 3.074, 12.609], [4.534, 6.154, 12.609], [3.08, 4.617, 13.667], [3.08, 1.538, 13.667], [0.002, 6.157, 14.088], [0.002, 3.078, 14.088], [4.59, 1.527, 16.005], [4.59, 4.606, 16.005], [1.57, 1.527, 16.006], [1.571, 4.605, 16.006], [6.157, 3.06, 17.827], [6.157, 6.139, 17.827], [3.078, 3.06, 17.827], [3.078, 6.139, 17.827], [4.618, 4.599, 19.997], [4.618, 1.521, 19.997], [1.539, 4.599, 19.997], [1.539, 1.521, 19.997], [3.079, 6.14, 21.855], [3.079, 3.062, 21.855], [0.0, 6.14, 21.855], [0.0, 3.062, 21.855], [4.617, 4.6, 23.713], [4.617, 1.521, 23.713], [1.539, 4.6, 23.713], [1.539, 1.521, 23.713], [3.078, 6.139, 25.883], [3.078, 3.06, 25.883], [6.157, 6.139, 25.883], [6.157, 3.06, 25.883]]}, "structure_relaxed_in_r2scan": {"lattice_angstrom": [[6.157, 0.0, 0.0], [0.0, 6.157, 0.0], [-1.537, -1.553, 40.646]], "species": ["Pd", "Pd", "Pd", "Pd", "Hf", "Hf", "Hf", "Hf", "C", "C", "C", "C", "Si", "Si", "Si", "Si", "C", "C", "C", "C", "Si", "Si", "Si", "Si", "C", "C", "C", "C", "Si", "Si", "Si", "Si", "C", "C", "C", "C", "Si", "Si", "Si", "Si", "C", "C", "C", "C", "Si", "Si", "Si", "Si", "C", "C", "C", "C", "Si", "Si", "Si", "Si", "C", "C", "C", "C", "Si", "Si", "Si", "Si", "C", "C", "C", "C", "Si", "Si", "Si", "Si", "C", "C", "C", "C", "Si", "Si", "Si", "Si", "C", "C", "C", "C", "Si", "Si", "Si", "Si", "C", "C", "C", "C", "Hf", "Hf", "Hf", "Hf", "Pd", "Pd", "Pd", "Pd", "Hf", "Hf", "Hf", "Hf", "Hf", "Hf", "Hf", "Hf", "Pd", "Pd", "Pd", "Pd", "Hf", "Hf", "Hf", "Hf", "Hf", "Hf", "Hf", "Hf"], "cartesian_positions_angstrom": [[3.078, 3.045, -12.75], [6.156, 3.044, -12.75], [6.155, 0.03, -12.75], [3.078, 0.03, -12.75], [1.539, 4.616, -10.825], [4.617, 4.616, -10.826], [0.0, 1.538, -10.411], [3.078, 1.538, -10.412], [4.618, 0.093, -9.324], [1.539, 2.984, -9.324], [1.539, 0.092, -9.324], [4.618, 2.983, -9.324], [6.157, 6.151, -8.184], [-0.0, 3.082, -8.184], [3.079, 6.151, -8.184], [3.079, 3.082, -8.184], [6.157, 4.617, -7.1], [3.079, 4.617, -7.1], [3.078, 1.538, -7.063], [6.157, 1.538, -7.063], [4.618, 4.618, -5.995], [1.539, 4.618, -5.995], [4.617, 1.539, -5.989], [1.539, 1.539, -5.989], [1.539, -0.004, -4.902], [1.539, 3.082, -4.902], [4.618, -0.004, -4.902], [4.618, 3.082, -4.902], [3.079, 3.079, -3.81], [3.079, 0.0, -3.81], [6.157, 3.079, -3.81], [6.157, 0.0, -3.81], [3.079, 4.618, -2.721], [3.079, 1.539, -2.721], [6.157, 4.618, -2.721], [6.157, 1.539, -2.721], [4.618, 1.539, -1.633], [4.618, 4.618, -1.633], [1.539, 1.539, -1.633], [1.539, 4.618, -1.633], [4.618, 3.079, -0.544], [4.618, 0.0, -0.544], [1.539, 3.079, -0.544], [1.539, 0.0, -0.544], [0.0, 0.0, 0.544], [0.0, 3.079, 0.544], [3.079, 0.0, 0.544], [3.079, 3.079, 0.544], [0.0, 1.539, 1.633], [0.0, 4.618, 1.633], [3.079, 1.539, 1.633], [3.079, 4.618, 1.633], [1.539, 4.618, 2.721], [1.539, 1.539, 2.721], [4.618, 4.618, 2.721], [4.618, 1.539, 2.721], [1.539, 0.0, 3.81], [1.539, 3.079, 3.81], [4.618, 0.0, 3.81], [4.618, 3.079, 3.81], [3.079, 3.077, 4.9], [3.079, -0.001, 4.9], [6.157, 3.077, 4.896], [6.157, -0.001, 4.897], [0.001, 4.616, 5.984], [0.001, 1.538, 5.985], [3.079, 1.538, 5.993], [3.079, 4.616, 5.992], [4.622, 4.615, 7.076], [4.622, 1.536, 7.077], [1.536, 4.615, 7.077], [1.536, 1.536, 7.077], [4.623, 6.154, 8.167], [4.624, 3.076, 8.167], [1.535, -0.003, 8.168], [1.534, 3.076, 8.167], [3.08, 6.154, 9.251], [3.08, 3.075, 9.25], [0.0, 6.154, 9.258], [0.0, 3.075, 9.259], [3.079, 1.536, 10.324], [3.079, 4.614, 10.324], [0.001, 4.614, 10.361], [0.001, 1.535, 10.362], [4.623, 1.535, 11.443], [1.535, 1.535, 11.443], [1.535, 4.614, 11.443], [4.623, 4.614, 11.443], [1.634, 6.153, 12.582], [1.634, 3.075, 12.582], [4.524, 3.075, 12.582], [4.524, 6.153, 12.582], [3.079, 4.613, 13.666], [3.079, 1.536, 13.666], [0.001, 6.151, 14.08], [0.001, 3.072, 14.079], [4.585, 1.527, 16.001], [4.585, 4.606, 16.002], [1.574, 1.527, 16.001], [1.574, 4.606, 16.002], [6.158, 3.065, 17.857], [6.158, 6.144, 17.865], [3.079, 3.065, 17.839], [3.079, 6.144, 17.846], [4.617, 4.6, 20.018], [4.617, 1.53, 20.018], [1.542, 4.6, 20.018], [1.542, 1.53, 20.018], [3.079, 6.142, 21.944], [3.08, 3.064, 21.957], [0.001, 6.142, 21.93], [0.001, 3.064, 21.943], [4.623, 4.604, 23.874], [4.623, 1.522, 23.874], [1.536, 4.604, 23.874], [1.536, 1.522, 23.874], [3.079, 6.142, 26.05], [3.079, 3.063, 26.029], [6.158, 6.142, 26.058], [6.158, 3.063, 26.038]]}}], "notes_on_the_results": {"notes": ["the search could add or remove atoms at the chemical potentials given, as if from a reservoir, and the interface energy includes what that gained; had the two crystals been their only source, with pure elements left over, the same cells would give 1.26 J/m², or less if those elements reacted in turn"]}, "run_times": ["structure search with the learned potential PET-MAD, 4 runs (120 to 152 atoms): 753 to 978 s each on 16 vCPUs (AMD EPYC).", "r²SCAN relaxation in our DFT code (120 atoms): 117 s on 16 vCPUs (Intel Xeon).", "r²SCAN single point in our DFT code (120 atoms): 610 s on 16 vCPUs (Intel Xeon)."]}